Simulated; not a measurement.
{"formula": "CoRhAsO6", "space_group": "P-31c", "property": "magnetocrystalline anisotropy and orbital moments", "method": {"name": "r²SCAN with spin–orbit coupling, by second variation with a local stand-in for r²SCAN's exchange–correlation kernel in the spins' response", "program": "dft", "known_error": "On 20 ferromagnetic metals in our tests, given their measured structures and orders, it had the measured easy direction for 15 and the anisotropy constant within a factor of two for 10, but another order can reverse its sign."}, "notes": ["These values belong to the calculated collinear order, which may well not be the real one, and another order would have others.", "The finest k-mesh has 2,560 points, with 108 empty bands and a smearing of 0.1 eV.", "The remaining notes are on the crystal's structure and ground state.", "r²SCAN+U can choose the wrong magnetic order, or give one to a crystal that really has none."], "caution": "The crystal's structure or ground state is in some doubt; see the notes after the results.", "values": {"anisotropy_constant_MJ_per_m3": null}, "structure": {"cell": {"a": 4.949, "c": 8.677}, "sites": [["Co", "2b", 0, 0, 0], ["Rh", "2c", "1/3", "2/3", 0.25], ["As", "2d", "2/3", "1/3", 0.25], ["O", "12i", 0.0184, 0.3606, 0.6342]], "relaxed_in": "r²SCAN+U (U = 2.3 eV on Co)", "starting_structure": "a calculated one from the Alexandria database"}, "ground_state": {"method": "r²SCAN+U", "program": "dft", "energy_above_hull_meV_per_atom": 78, "magnetic_order": "ferromagnetic", "kind_of_order_is_decided_in_this_method": false}, "notes_on_the_results": {"notes": ["None of the figures below is given as a value, since r²SCAN opens a gap that the crystal lacks in its ground state.", "Spin–orbit coupling is added to the collinear state by second variation. In r²SCAN the spin moments within atomic spheres are Co 2.81, Rh 0.61, O 0.21 μB. This calculation leaves out the U, so its moments and gap differ from the ground state's. The net spin moment gives μ₀M = 0.63 T. The magnetic atoms are taken to be those of Co and Rh. Without spin–orbit coupling, and on a rough k-mesh, the gap is about 0.1 eV, though the ground state's bands touch or overlap between its points.", "The easy axis comes out as c. Spins at right angles to it, along [1 −1 0], cost 0.142 meV per magnetic atom more, so K = 0.49 MJ/m³, to within about 0.01 from the k-points and their smearing.", "Orbital moments within atomic spheres, in second variation, with the spins along c and then along [1 −1 0], and positive where parallel to the atom's spin: Co 0.098 and 0.085; Rh 0.021 and 0.050; O 0.003 and 0.004 μB.", "The remaining notes are on the crystal's structure and ground state.", "The magnetic order is undecided, since the lowest states are too close to rank with confidence.", "The Co and Rh ions lie on a symmetry axis and, by a rough count from the net moment, may have their d level partly filled, and no run started from a Jahn–Teller distortion that alternates from ion to ion. So r²SCAN+U could have missed a gap that needs such a distortion, or an order of the orbitals or charges.", "The crystal comes out as a metal with its U, which suits insulators: a U favours moments, and an order of charges or orbitals that would open a gap can be missed.", "The ground state leaves out spin–orbit coupling, which is strong on Rh, and can change or remove the moments, and with them the order and any gap."]}, "run_times": {"this_property": ["r²SCAN single point with force-theorem magnetic anisotropy, 2 runs (18 atoms, 320 k-points, spin-polarised): 52 s and 2.5 min (2,560-point k-mesh for the non-self-consistent bands) on 16 vCPUs (AMD EPYC).", "pymatgen, Ewald sums of magnetic dipoles: 1 s on 4 vCPUs (AMD EPYC).", "Together these used 55 vCPU-minutes."]}}